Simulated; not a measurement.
{"formula": "Ca2ZnSnF8", "space_group": "P2/m", "property": "effective masses", "method": {"name": "r²SCAN without spin–orbit coupling or phonons, as the bare bands' conductivity masses, averaged over each edge's carriers at 300 K", "program": "The DFT code and BoltzTraP2 26.3.1", "known_error": "In our tests against HSE06 with spin–orbit coupling, r²SCAN's mean masses were 8% off for the electrons of 12 semiconductors and 13% off for the holes of nine, which were mostly too light."}, "notes": ["A carrier's mass is the harmonic mean over directions.", "The distance to the next band is the least at one k-point, among the states within 0.1 eV of the edge.", "Spin–orbit coupling on its heavy atoms can change the masses markedly.", "Values are capped at 50 mₑ. A heavier mass is only rough, and the interpolation's noise can make it far too light.", "Coordinates of k are in the reciprocal axes of the conventional cell.", "The remaining notes are on the crystal's structure and ground state.", "The gap of a halide in r²SCAN is typically 25 to 35% too narrow, by our tests."], "caution": "Some of these results are doubtful; see the notes after them.", "values": {"electron_mass_mₑ": 0.74, "electron_masses_by_direction_mₑ": {"at 9° from a": 0.58, "at 9° from the normal to the ab plane": 0.7, "along b": 1.1}, "electron_density_of_states_mass_mₑ": 0.75, "effective_density_of_conduction_states_at_300_K_per_cm3": 1.6e+19, "conduction_bottom_at": "zone-boundary point k = (0, 0, 0.5)", "distance_to_the_next_conduction_band_eV": 1.16, "hole_mass_mₑ": 2.8, "hole_masses_by_direction_mₑ": {"at 9° from a": 1.5, "at 9° from the normal to the ab plane": 2.6, "along b": "over 50"}, "hole_density_of_states_mass_mₑ": 4.6, "effective_density_of_valence_states_at_300_K_per_cm3": 2.5e+20, "valence_top_at": "zone-boundary point k = (0.5, 0, −0.5)", "distance_to_the_next_valence_band_eV": 2.39}, "structure": {"cell": {"a": 3.99, "b": 7.558, "c": 5.386, "beta": 95.33}, "sites": [["Ca", "2i", 0, 0.2359, 0], ["Zn", "1g", 0.5, 0, 0.5], ["Sn", "1h", 0.5, 0.5, 0.5], ["F", "2m", 0.0674, 0, 0.2678], ["F", "2n", 0.0079, 0.5, 0.7663], ["F", "4o", 0.4597, 0.2233, 0.7468]], "relaxed_in": "r²SCAN", "starting_structure": "a calculated one from the Alexandria database"}, "ground_state": {"method": "r²SCAN", "program": "dft", "energy_above_hull_meV_per_atom": 101, "magnetic_order": "none"}, "notes_on_the_results": {"notes": ["Holes, whose edge lies at the zone-boundary point k = (0.5, 0, −0.5): 1.48 mₑ at 9° from a, 2.59 at 9° from the normal to the ab plane and 1800 along b, with a harmonic mean of 2.82. Their density-of-states mass, with all bands and valleys, is 4.59 mₑ. At the edge's own wavevector, the next band lies 2.47 eV lower. Among the states within 0.1 eV of the edge, that vertical distance falls to about 2.39 eV.", "HSE06 puts the valence top at zone-boundary point k = (0.5, 0.5, −0.5), so the holes' masses may differ from these."]}, "run_times": {"this_property": ["r²SCAN single point with band energies, 5 runs (12 atoms, 60 k-points): from 6 s (bands at 105 k-points) to 12 s (bands at 320 k-points) on 16 vCPUs (AMD EPYC), summing to 45 s.", "BoltzTraP2, band interpolation and Boltzmann transport (12 atoms, 2 bands, 619 irreducible k-points): 7 s on 4 vCPUs (AMD EPYC).", "Together these used 12 vCPU-minutes."]}}